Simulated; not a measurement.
{"step": "Ru(Me-amd)* + O* → Ru* + CH3NC(CH3)(O)NCH3*", "abbreviations": {"Me-amd": "N,N'-dimethylacetamidinate, C4H9N2"}, "face": "Ru(0001)", "about": "Part of a network of reactions for the thermal atomic layer deposition of Ru on itself. The slab was cut from the crystal at rev-vdW-DF2's lattice (a = 2.711, c = 4.276 Å), and is 6.4 Å thick, with its lowest 50% of atoms held. In rev-vdW-DF2's tests of this slab with Cl, CO and an adatom, a finer k-mesh than the energies' moved an energy of adsorption by up to 0.01 eV (0.5%), a wider cell (where the site was the same) by 0.01 eV (0.6%), and more held layers by 0.07 eV (3.3%), where the percentages are of those energies' mean size.", "method": "Plane-wave PAW DFT in our DFT code. rev-vdW-DF2 made the structures and vibrations, from starts that learned potentials proposed, and r²SCAN+rVV10, optB88-vdW and RPBE are single points on those structures. optB88-vdW is close kin to rev-vdW-DF2, so their agreement shows little, and RPBE has no dispersion, so it binds large fragments too weakly. A star marks what is adsorbed. Each fragment is alone in its cell on a clean face, where a film that grows is crowded and rough. Energies are electronic, with no zero-point energy unless they say so. The slab is Ru64, with its lowest 32 atoms held, in a cell of 1.02 nm² by 25 Å, with a dipole correction. Its k-mesh is 2×2 shifted for structures and 3×3 shifted for energies, which are extrapolated from a Gaussian smearing of 0.2 eV. Each energy had a search for lower electronic states. rev-vdW-DF2's also tested for a magnet, and the other methods have spin only where it found one. Wavenumbers are with the slab held still, so by the reduced mass the stretch of a bond to one of its atoms is too low, by up to about half where that atom is much the lighter. Reactants and products are each at their lowest found, and apart, from runs that aren't among those timed here. Atoms count as bonded within 1.22 times the sum of their covalent radii plus 0.1 Å, and hollows of different stacking aren't told apart.", "search": "The learned potential PET-MAD began 32 scans, and refined the lowest. Another learned potential climbed from 32 copies of the lowest tops. DFT tried 2 of the lowest paths, and a lower one may exist. Moves between sites and conformers are taken to be faster than the step. One calculator jumped between all these structures, which is the likely cause of any warning on its trajectory's energy.", "known_errors": ["Against 15 barriers of small molecules on Ru, Rh, Ir and NiAl, derived from measurements (three are those of functionals that match molecular beams, one of them RPBE), the mean absolute error was 0.41 eV (46% of the mean size) in rev-vdW-DF2, 0.50 (55%) in r²SCAN+rVV10, 0.35 (39%) in optB88-vdW and 0.16 (18%) in RPBE. On average rev-vdW-DF2 put the 7 from the gas 0.56 eV (77%) too low, the 5 splittings on the surface 0.29 eV (31%) too low and the 3 recombinations 0.28 eV (22%) too high. In rev-vdW-DF2, 29 differences between them of over 0.2 eV (0.87 on average) were 58% off, and 86% had the right sign. So rev-vdW-DF2 missed our pass mark (0.2 eV and 25%, with differences under 50% off and 85% right in sign). RPBE met it. Trends between faces are barely tested. No measured case had a halogen, a precursor or a large ligand, or was on Mo or a silicide.", "In all 26 whole reactions that were checked against tabulated enthalpies (of metal halides, carbonyls and RuO₄), all four methods put the way from the gaseous precursor to the film too far uphill, by a mean 1.6 to 1.9 eV a molecule (47% to 57% of the mean size). Their spread doesn't show this error, and how it's shared among the steps is unknown.", "A random 162 steps were searched again on PET-MAD alone, about three times as hard and from another seed. In rev-vdW-DF2 its top was over 0.1 eV lower (about 14% of a typical barrier) in 24, and that much higher in 11. Only 10 of the lower ones were converged saddles that lead to the products, and those were at most 0.5 eV lower.", "As a test of the program alone, VASP made r²SCAN+rVV10 single points on the same structures for 1099 steps of smaller fragments without spin. Its barriers differed from our DFT code's by a mean 0.004 eV (0.6% of their mean size), and by at most 0.03."], "outcome": "The top is a saddle that was converged on DFT's forces, with a negative curvature along its mode. DFT relaxations from its two sides gave the structures before and after it. Those could stop at 0.05 eV/Å, so either may be a shelf and no true minimum. It's the highest point of a path of several stages, not all of which DFT followed.", "top_above_the_reactants_eV": {"r²SCAN+rVV10": 2.61, "optB88-vdW": 2.47, "RPBE": 2.44}, "reaction_energy_eV": {"rev-vdW-DF2": 1.02, "r²SCAN+rVV10": 1.1, "optB88-vdW": 1.08, "RPBE": 1.15, "range": "0.13 eV, 12% of their mean size (0.08 eV without RPBE)", "signs": "agree"}, "rates": {"about": "By transition-state theory, at kT/h over the highest in free energy of the top and the two sides, with no tunnelling, diffusion or count of equivalent paths. Where two fragments meet, a constant is per site, and is to be multiplied by both coverages. The adsorbate's atoms vibrate harmonically on a rigid slab, with imaginary modes and those under 50 cm⁻¹ raised to that, which understates the entropy of what is loosely bound.", "°C": [200, 300, 400], "forward": {"rev-vdW-DF2_zero_point_change_to_the_top_eV": -0.08, "rev-vdW-DF2_prefactor_over_the_top_at_300_°C_per_s": "1.2e+12", "log10_rate_constant_per_s": {"rev-vdW-DF2": [-13.2, -8.8, -5.7], "r²SCAN+rVV10": [-14.9, -10.2, -6.9], "optB88-vdW": [-13.3, -8.9, -5.8], "RPBE": [-13.0, -8.7, -5.6], "range": [1.9, 1.5, 1.3], "range_without_RPBE": [1.7, 1.4, 1.2]}}, "backward": {"rev-vdW-DF2_zero_point_change_to_the_top_eV": -0.05, "rev-vdW-DF2_prefactor_over_the_top_at_300_°C_per_s": "1.1e+13", "log10_rate_constant_per_s": {"rev-vdW-DF2": [-1.6, 1.0, 2.8], "r²SCAN+rVV10": [-2.6, 0.2, 2.1], "optB88-vdW": [-1.2, 1.3, 3.1], "RPBE": [-0.1, 2.2, 3.9], "range": [2.5, 2.0, 1.8], "range_without_RPBE": [1.4, 1.1, 1.0]}}}, "in_rev-vdW-DF2": {"apart": {"Ru(Me-amd)*": "Ru to 3 Ru; N to 1 Ru (×2)", "O*": "O to 3 Ru", "Ru*": "Ru to 3 Ru", "CH3NC(CH3)(O)NCH3*": "N to 2 Ru (×2); O to 1 Ru"}, "along_the_path": {"before": {"eV_against_the_top_on_the_structures_mesh": -1.41, "parting_Ru1–N6_Å": 2.04, "forming_C7–O17_Å": 1.37, "bonded": "Ru to 3 Ru; N to 1 Ru (×2); O to 1 Ru"}, "top": {"eV_against_the_top_on_the_structures_mesh": 0.0, "parting_Ru1–N6_Å": 2.97, "forming_C7–O17_Å": 1.39, "bonded": "Ru to 4 Ru; N to 1 Ru (×2); O to 1 Ru"}, "after": {"eV_against_the_top_on_the_structures_mesh": -0.13, "parting_Ru1–N6_Å": 3.54, "forming_C7–O17_Å": 1.39, "bonded": "Ru to 3 Ru; N to 1 Ru (×2); O to 1 Ru"}}, "at_the_top": {"bonds_to_the_slab_Å": {"Ru1–Ru(s)": [2.33, 2.33, 2.78, 2.99], "N6–Ru(s)": [2.04], "N12–Ru(s)": [1.97], "O17–Ru(s)": [1.97]}, "own_bonds_Å": {"Ru1–C2": 2.53, "Ru1–H5": 1.93, "C2–H5": 1.19, "C2–N6": 1.42, "N6–C7": 1.49, "C7–C8": 1.53, "C7–N12": 1.49, "N12–C13": 1.45, "C7–O17": 1.39}, "bader_charge_e": -0.95, "bader_charges_e": {"Ru1": 0.03, "C2": 0.31, "N6": -0.92, "C7": 1.08, "C8": 0.02, "N12": -0.9, "C13": 0.33, "O17": -0.99}, "work_function_eV": {"clean": 5.3, "with_it": 4.07}, "d_band_centre_of_the_bonded_atoms_when_clean_eV": -1.46, "largest_move_of_a_slab_atom_Å": 0.2, "wavenumbers_cm-1": "36i 67 102 109 123 135 171 198 207 233 260 313 319 365 386 425 431 451 563 580 600 705 723 874 951 1029 1037 1061 1071 1084 1099 1118 1188 1282 1340 1373 1381 1400 1409 1443 1445 1511 2046 2857 2922 2925 2955 2965 2972 3040 3042", "structure_Å": "Ru1 0.00 0.00 1.78; C2 -2.05 -0.67 3.11; H3 -2.35 0.34 2.80; H4 -2.44 -0.85 4.13; H5 -0.89 -0.66 3.37; N6 -2.44 -1.64 2.15; C7 -2.37 -3.07 2.57; C8 -2.57 -3.29 4.07; H9 -1.78 -2.86 4.70; H10 -3.54 -2.86 4.36; H11 -2.61 -4.37 4.25; N12 -1.07 -3.59 2.05; C13 -0.01 -3.83 3.01; H14 0.88 -4.21 2.48; H15 0.28 -2.90 3.54; H16 -0.31 -4.58 3.77; O17 -3.41 -3.75 1.95; Ru(s) 1.90 1.10 0.08; Ru(s) -2.17 -1.25 0.16; Ru(s) 0.71 -1.37 0.04; Ru(s) -0.85 1.27 0.02; Ru(s) -0.80 -3.60 0.10; Ru(s) -3.52 -3.61 -0.01"}}, "run_times": ["a search for a fragment's poses with the learned potential PET-MAD (80 atoms): 421 s on 16 vCPUs (AMD EPYC).", "a search for a step's saddles with the learned potential PET-MAD (81 atoms): 1,465 s on 16 vCPUs (AMD EPYC).", "rev-vdW-DF2 search for a saddle and its ends in our DFT code, with the learned potential PET-MAD choosing the steps (81 atoms): 878 s on 16 vCPUs (AMD EPYC).", "rev-vdW-DF2 relaxation of a slab in our DFT code (64 atoms): 29 s on 16 vCPUs (AMD EPYC).", "rev-vdW-DF2 single point on a slab in our DFT code, with a search for lower electronic states, 3 runs (64 to 81 atoms): 18 to 344 s each on 16 vCPUs (AMD EPYC).", "r²SCAN+rVV10 single point on a slab in our DFT code, with a search for lower electronic states, 2 runs (64 to 81 atoms): 115 to 180 s each on 16 vCPUs (AMD EPYC).", "optB88-vdW single point on a slab in our DFT code, with a search for lower electronic states, 2 runs (64 to 81 atoms): 35 to 54 s each on 16 vCPUs (AMD EPYC).", "RPBE single point on a slab in our DFT code, with a search for lower electronic states, 2 runs (64 to 81 atoms): 31 to 41 s each on 16 vCPUs (AMD EPYC).", "searches for saddles and their ends with a learned potential, and not DFT (81 atoms): 20 s on one shared H100.", "rev-vdW-DF2 force constants of an adsorbate by finite differences in our DFT code, 3 runs (81 atoms): 403 to 515 s each on 16 vCPUs (AMD EPYC)."]}